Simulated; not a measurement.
{"step": "Rh(Me-amd)(CO)2* → Rh(Me-amd)(CO)* + CO*", "covered_by": "NH*, 9 in the cell, or 5.7 a nm²", "abbreviations": {"Me-amd": "N,N'-dimethylacetamidinate, C4H9N2"}, "face": "Rh(111)", "about": "Part of a network of reactions for the thermal atomic layer deposition of Rh on itself. The slab was cut from the crystal at rev-vdW-DF2's lattice (a = 3.811 Å), and is 6.6 Å thick, with its lowest 50% of atoms held. In rev-vdW-DF2's tests of this slab with Cl, CO and an adatom, a finer k-mesh than the energies' moved an energy of adsorption by up to 0.01 eV (0.6%), a wider cell (where the site was the same) by 0.04 eV (2.1%), and more held layers by 0.06 eV (3.0%), where the percentages are of those energies' mean size. The clean slab has no moment in rev-vdW-DF2, but r²SCAN+rVV10 has a magnetic state that is 3 meV an atom lower, which isn't used.", "method": "Plane-wave PAW DFT in our DFT code. rev-vdW-DF2 made the structures and vibrations, from starts that learned potentials proposed, and r²SCAN+rVV10, optB88-vdW and RPBE are single points on those structures. optB88-vdW is close kin to rev-vdW-DF2, so their agreement shows little. RPBE has no dispersion, so it binds large fragments too weakly, to the slab and to each other. A star marks what is adsorbed. Energies are electronic, with no zero-point energy unless they say so. PET-MAD ran with D3 dispersion. The slab is Rh100, with its lowest 50 atoms held, in a cell of 1.57 nm² by 25 Å, with a dipole correction. Its k-mesh is 2×2 shifted for structures and 3×3 for energies, which are extrapolated from a Gaussian smearing of 0.2 eV. Each energy had a search for lower electronic states. rev-vdW-DF2's also tested for a magnet, and the other methods have spin only where it found one. In a bond or a structure the slab's atoms are marked (s) and the layer's (l), and z is from the slab's highest atom under the layer alone. Atoms count as bonded within 1.22 times the sum of their covalent radii plus 0.1 Å, and hollows of different stacking aren't told apart. Wavenumbers are with the slab held still, so by the reduced mass the stretch of a bond to one of its atoms is too low, by up to about half where that atom is much the lighter. The layer is held still too, so the stretch of a heavy atom's bond to one of its light atoms can be several times too low. The layer's copies are spectators, and whatever the equation names is added to them. Every structure has that same count, which stay whole on the slab but are arranged anew, and its energy is taken against the layer alone, as its own search arranged it, which needn't be the lowest way. What is added can squeeze the spectators into the rest of a small cell, which can cost more than on a wide face at this coverage. Only a metal atom that is added, bare or in a complex, may bond to spectators, and not if one of its ligands is their like. Any other bond to one counts as another species, and so as another step. Whether such a layer would form, or last at a process's temperature, isn't tested here. Each reactant and product is at its lowest found, in a cell of its own with the whole layer. But Rh(Me-amd)(CO)2* was sought by landing the free molecule, so a lower form may lie behind a barrier. A path may pass through such a form, and the values still count from the given one.", "the_layer_alone_in_rev-vdW-DF2": {"copies_by_their_bonds": {"N to 3 Rh": 9}}, "search": "The learned potential PET-MAD began 18 scans and 40 guesses with the bonds half made, tried tops in 64 further arrangements of the spectators, and refined the lowest. DFT tried 3 of its lowest paths, and a lower one may exist. Moves between sites, of the spectators too, are taken to be faster than the step.", "known_errors": ["Against 15 barriers of small molecules on Ru, Rh, Ir and NiAl, derived from measurements (three are those of functionals that match molecular beams, one of them RPBE), the mean absolute error was 0.41 eV (46% of the mean size) in rev-vdW-DF2, 0.50 (55%) in r²SCAN+rVV10, 0.35 (39%) in optB88-vdW and 0.16 (18%) in RPBE. On average rev-vdW-DF2 put the 7 from the gas 0.56 eV (77%) too low, the 5 splittings on the surface 0.29 eV (31%) too low and the 3 recombinations 0.28 eV (22%) too high. In rev-vdW-DF2, 29 differences between them of over 0.2 eV (0.87 on average) were 58% off, and 86% had the right sign. So rev-vdW-DF2 missed our pass mark (0.2 eV and 25%, with differences under 50% off and 85% right in sign). RPBE met it. Trends between faces are barely tested. No measured case had a halogen, a precursor or a large ligand, or was on Mo or a silicide.", "In all 26 whole reactions that were checked against tabulated enthalpies (of metal halides, carbonyls and RuO₄), all four methods put the way from the gaseous precursor to the film too far uphill, by a mean 1.6 to 1.9 eV a molecule (47% to 57% of the mean size). Their spread doesn't show this error, and how it's shared among the steps is unknown.", "That check is of clean faces. Among spectators only two values were checked, water's binding among O on Ru and CO's barrier to burning among O on Rh (with 0.44 of a layer, against the measured 0.5), and the mean absolute error was 0.18 eV (20% of the mean size) in rev-vdW-DF2, 0.33 (37%) in r²SCAN+rVV10, 0.18 (21%) in optB88-vdW and 0.27 (30%) in RPBE. These are too few for a pass.", "A lower arrangement may exist. A fragment that is no step's reactant has seldom had such a start.", "Of 161 random states and tops on covered faces, a search twice as long from another seed found one lower by over 0.1 eV for 29 (18%), by 1.12 eV at most, and only a higher one for 25. It found one for 1 of the 2 that had none.", "In 14 random cases with no spin in the narrower cells, VASP's r²SCAN+rVV10 gave the saddles' heights over their two ends within 0.008 eV of this program's on average (1.0% of their mean size), and 0.04 eV at worst."], "outcome": "The top is a saddle that was converged on DFT's forces, with a negative curvature along its mode. DFT relaxations from its two sides gave the structures before and after it. Those could stop at 0.05 eV/Å, so either may be a shelf and no true minimum.", "top_above_the_reactants_eV": {"covered": {"rev-vdW-DF2": 0.26, "r²SCAN+rVV10": 0.27, "optB88-vdW": 0.28, "RPBE": 0.31, "range": "0.05 eV, 18% of their mean size (0.02 eV without RPBE)"}}, "top_above_the_free_molecule_eV": {"covered": {"rev-vdW-DF2": -2.1, "r²SCAN+rVV10": -2.59, "optB88-vdW": -2.11, "RPBE": 0.04, "range": "2.63 eV, 154% of their mean size (0.49 eV without RPBE)", "signs": "differ, but only by RPBE's"}, "clean": {"rev-vdW-DF2": -3.36, "r²SCAN+rVV10": -3.95, "optB88-vdW": -3.3, "RPBE": -0.58}}, "rise_of_the_top_from_the_clean_face_eV": {"rev-vdW-DF2": 1.27, "r²SCAN+rVV10": 1.37, "optB88-vdW": 1.18, "RPBE": 0.62, "range": "0.75 eV, 68% of their mean size (0.19 eV without RPBE)", "signs": "agree"}, "entrance": "PET-MAD pressed the molecule through the layer onto the slab and lifted it off in several ways, and DFT relaxed only the highest point of the lowest one or two, with the height of its centre held and springs that keep its bonds from stretching far, which can raise it. A point whose layer then moved by over 0.8 Å is passed over, so the easiest way in may be lower. It lay 3.0 Å from the slab, and at -0.72 eV against the free molecule in rev-vdW-DF2. So no clear barrier over the gas was seen, but the potential may hide one further in.", "rates": {"about": "By transition-state theory, at kT/h over the highest in free energy of the top and the two sides, with no tunnelling, diffusion or count of equivalent paths. Where two fragments meet, a constant is per site, and is to be multiplied by both coverages. The adsorbate's atoms vibrate harmonically on a rigid slab, with imaginary modes and those under 50 cm⁻¹ raised to that, which understates the entropy of what is loosely bound. They leave out the layer's own vibrations and the entropy of its arrangements. The products apart have no energy here, so no rise to them is counted.", "°C": [200, 300, 400], "forward": {"rev-vdW-DF2_zero_point_change_to_the_top_eV": -0.04, "rev-vdW-DF2_prefactor_over_the_top_at_300_°C_per_s": "5.1e+12", "log10_rate_constant_per_s": {"rev-vdW-DF2": [10.3, 10.8, 11.1], "r²SCAN+rVV10": [10.2, 10.7, 11.0], "optB88-vdW": [10.0, 10.5, 10.9], "RPBE": [9.8, 10.4, 10.7], "range": [0.5, 0.4, 0.4], "range_without_RPBE": [0.3, 0.3, 0.2]}}, "from_the_gas": {"about": "Of an ideal gas that is trapped at every collision, and then either leaves or takes this step, on 15 sites a nm². It assumes a free way to where the path begins, which may be a ready hole in the layer, so the real chance may be orders of magnitude lower.", "collisions_per_site_and_s_at_10_Pa": [5200.0, 4700.0, 4300.0], "log10_chance_per_collision_if_the_way_in_is_free": {"rev-vdW-DF2": [0.0, 0.0, 0.0], "r²SCAN+rVV10": [0.0, 0.0, 0.0], "optB88-vdW": [0.0, 0.0, 0.0], "RPBE": [-7.5, -7.3, -7.1], "range": [7.5, 7.3, 7.1], "range_without_RPBE": [0.0, 0.0, 0.0]}}}, "in_rev-vdW-DF2": {"apart": {"Rh(Me-amd)(CO)2*": "Rh to 3 Rh; C to 1 Rh (×2)"}, "along_the_path": {"before": {"eV_against_the_top_on_the_structures_mesh": 0.0, "parting_Rh1–C17_Å": 2.25, "bonded": "Rh to 3 Rh; C to 2 Rh; C to 1 Rh"}, "top": {"eV_against_the_top_on_the_structures_mesh": 0.0, "parting_Rh1–C17_Å": 2.28, "bonded": "Rh to 3 Rh; C to 2 Rh; C to 1 Rh"}, "after": {"eV_against_the_top_on_the_structures_mesh": -0.2, "parting_Rh1–C17_Å": 3.09, "bonded": "Rh to 3 Rh; C to 3 Rh; C to 1 Rh"}}, "at_the_top": {"bonds_to_the_slab_Å": {"Rh1–Rh(s)": [2.59, 2.63, 2.68], "C17–Rh(s)": [2.06, 2.12], "C19–Rh(s)": [1.95]}, "own_bonds_Å": {"Rh1–N6": 2.09, "C2–N6": 1.45, "Rh1–C7": 2.53, "N6–C7": 1.35, "C7–C8": 1.5, "Rh1–N12": 2.08, "C7–N12": 1.32, "N12–C13": 1.44, "Rh1–C17": 2.28, "C17–O18": 1.21, "Rh1–C19": 1.97, "C19–O20": 1.19}, "bader_charge_e": -0.48, "bader_charges_e": {"Rh1": 0.56, "C2": 0.35, "N6": -1.06, "C7": 1.02, "C8": 0.01, "N12": -1.11, "C13": 0.36, "C17": 0.69, "O18": -1.12, "C19": 0.81, "O20": -1.13}, "work_function_eV": {"the_layer_alone": 3.68, "with_it": 3.47}, "wavenumbers_cm-1": "17i 27 49 66 77 91 96 106 120 125 130 137 181 183 208 230 239 246 271 313 337 371 393 424 482 501 527 546 571 781 921 1003 1043 1070 1087 1112 1133 1179 1341 1367 1387 1414 1415 1423 1433 1441 1450 1465 1553 1637 1751 2873 2882 2921 2936 2947 2956 3007 3009 3046", "to_the_nearest_spectators_Å": ["H3–H(l) 2.10", "C19–N(l) 2.96", "C17–N(l) 3.12"], "structure_Å": "Rh1 0.00 0.00 2.02; C2 2.43 0.11 4.18; H3 2.98 0.75 3.47; H4 2.03 0.77 4.96; H5 3.15 -0.59 4.65; N6 1.40 -0.61 3.45; C7 0.48 -1.35 4.11; C8 0.66 -1.86 5.50; H9 1.69 -2.19 5.67; H10 0.44 -1.06 6.23; H11 -0.03 -2.69 5.71; N12 -0.60 -1.49 3.35; C13 -1.82 -2.15 3.69; H14 -2.53 -1.48 4.20; H15 -2.30 -2.51 2.76; H16 -1.65 -3.03 4.35; C17 0.82 2.07 1.57; O18 1.22 2.53 2.61; C19 -1.78 0.85 1.94; O20 -2.50 1.17 2.83; Rh(s) -1.55 0.83 0.00; Rh(s) -0.16 -1.44 -0.17; Rh(s) 1.18 0.91 -0.09; Rh(s) -0.14 3.18 0.04; H(l) 3.68 -0.72 2.14; N(l) -4.16 -0.69 1.10; N(l) -1.60 3.99 1.13"}}, "notes_on_the_results": {"doubts": ["Rh(Me-amd)(CO)2* on the clean face has a ligand that touches its Rh only by another atom than the usual C, which is 2.60 Å away."]}, "run_times": ["a search for a fragment's layers with the learned potential PET-MAD (162 atoms): 2,649 s on 16 vCPUs (AMD EPYC).", "anneals by molecular dynamics, and relaxations with a learned potential, and not DFT (118 atoms): 111 s on one shared H100.", "relaxations with a learned potential, and not DFT (118 atoms): 1 s on one shared H100.", "rev-vdW-DF2 relaxation of a slab in our DFT code, 4 runs (118 atoms): 83 to 121 s each on 16 vCPUs (AMD EPYC).", "rev-vdW-DF2 single point on a slab in our DFT code, with a search for lower electronic states, 4 runs (118 to 138 atoms): 56 to 1,176 s each on 16 vCPUs (AMD EPYC).", "a search for a fragment's poses with the learned potential PET-MAD (120 atoms): 2,304 s on 16 vCPUs (AMD EPYC).", "a search for a step's saddles with the learned potential PET-MAD, 2 runs (120 to 138 atoms): 1,407 to 1,430 s each on 16 vCPUs (AMD EPYC).", "a search for a fragment's poses among spectators with the learned potential PET-MAD (138 atoms): 1,703 s on 16 vCPUs (AMD EPYC).", "rev-vdW-DF2 search for a saddle and its ends in our DFT code, with the learned potential PET-MAD choosing the steps (138 atoms): 2,507 s on 16 vCPUs (AMD EPYC).", "r²SCAN+rVV10 single point on a slab in our DFT code, with a search for lower electronic states, 2 runs (118 to 138 atoms): 341 to 1,082 s each on 16 vCPUs (AMD EPYC, Intel Xeon).", "optB88-vdW single point on a slab in our DFT code, with a search for lower electronic states, 2 runs (118 to 138 atoms): 131 to 268 s each on 16 vCPUs (AMD EPYC, Intel Xeon).", "RPBE single point on a slab in our DFT code, with a search for lower electronic states, 2 runs (118 to 138 atoms): 106 to 165 s each on 16 vCPUs (AMD EPYC, Intel Xeon).", "rev-vdW-DF2 force constants of an adsorbate by finite differences in our DFT code, 4 runs (138 atoms): 1,193 to 2,428 s each on 16 vCPUs (AMD EPYC, Intel Xeon)."]}